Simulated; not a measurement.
{"title": "Sn dissolved in WC", "series": ["Guests in WC, between the sites", "Guests in WC, on the C site", "Guests in WC, on the W site", "Sn in conducting carbides, between the sites", "Sn in conducting carbides, on a metal's site", "Sn in conducting carbides, on a non-metal's site"], "method": "Plane-wave PAW DFT in our DFT code, in a neutral periodic cell of the ideal crystal, of fixed size, at 0 K, with no zero-point energy or spin–orbit coupling. The learned potential PET-OMat-S 1.0 proposed starting structures, and gives none of the values. r²SCAN relaxed them with quicker settings: a 2×2×2 k-mesh, a smearing of 0.2 eV, coarser grids, larger cores for a host's late metals, and plane waves that fade out around 390 eV. r²SCAN's energies are single points at those structures, on a 6×6×6 mesh (interpolated from a coarser one) with that cutoff at 390 eV and a search for lower electronic and magnetic states, and are extrapolated from a smearing of 0.1 eV to none. PBEsol, RPBE and optB86b-vdW gave single points on the coarse mesh, with spin only where r²SCAN has moments and with those structures stretched to each one's own lattice, and take r²SCAN's correction for the mesh.", "definitions": "A solution energy is that of putting one guest atom in the crystal, and is positive where that costs energy. The guest comes from white (β) Sn. A removed host atom goes to a reservoir at either of two limits. Each is where the host meets that pure element (body-centred cubic W; diamond) or, if that comes first, where the other element's vacancies cost nothing. Each method has its own limits, which are named as in r²SCAN. These are outer bounds, which ignore antisites, the host's other compounds and any that the guest would form. A relaxation volume is by how much the defect would swell the crystal at a fixed shape (which the bulk modulus also assumes), from the cell's pressure. The strain energy is roughly what that swelling would take off the solution energy, and hasn't been taken off. A route's highest saddle includes the making of any vacancy, and so is its activation energy in equilibrium, along its easiest direction. Routes and sites that aren't listed aren't compared, and may be lower.", "known_errors": "These solution energies haven't been checked against measurements. Interstitials' barriers in compounds haven't been checked against measurements. In compounds, activation energies were on average 51% off the measured ones, and 9 of 10 were too high. That misses our mark for the values. In tests, a final mesh 1.6 times as dense moved 9 solution energies by 0.03 eV on average (0.9% of their size, and 0.06 eV at most). Cells of twice the size moved 15 solution energies by 0.05 eV on average (1.4% of their size, and 0.19 eV at most). VASP in our DFT code's place moved 9 solution energies by 0.01 eV on average (0.3% of their size, and 0.03 eV at most).", "doubts": ["Some of these results are doubtful; see the notes after them."], "host": {"name": "WC", "structure": "WC type", "space_group": "P-6m2 (187)", "r²SCAN lattice constants, Å": [2.913, 2.913, 2.836], "r²SCAN bulk modulus, GPa": 404, "supercell": "128 sites, at least 11.34 Å from their images", "formation energy, eV per atom": {"r²SCAN": -0.23, "PBEsol": -0.25, "RPBE": -0.2, "optB86b-vdW": -0.25}, "r²SCAN mean Bader charges, e": {"W": 1.49, "C": -1.49}, "r²SCAN chemical potentials, in eV from the pure elements'": {"W-rich": {"W": 0.0, "C": -0.46}, "C-rich": {"W": -0.46, "C": 0.0}}}, "sites": {"on the W site": {"solution energy, eV": {"against pure W": {"r²SCAN": 5.91, "PBEsol": 5.89, "RPBE": 5.81, "optB86b-vdW": 5.91}, "W-rich": {"r²SCAN": 5.91, "PBEsol": 5.89, "RPBE": 5.81, "optB86b-vdW": 5.91}, "C-rich": {"r²SCAN": 5.45, "PBEsol": 5.39, "RPBE": 5.4, "optB86b-vdW": 5.42}}, "agreement": "r²SCAN, PBEsol, RPBE and optB86b-vdW put its value against pure W from 5.81 to 5.91 eV, a spread of 2% of r²SCAN's value.", "in r²SCAN": {"guest's nearest atoms' distances, Å": {"C": [2.33, 2.33, 2.33, 2.33, 2.33, 2.33], "W": [2.84, 2.84, 2.93, 2.93, 2.93, 2.94, 2.94, 2.94]}, "guest's Bader charge, e": 1.41, "guest's Bader volume, Å³": 11.9, "guest's moment, μB": 0.0, "relaxation volume, Å³": 5.0, "those distances in the perfect crystal, Å": {"C": [2.2, 2.2, 2.2, 2.2, 2.2, 2.2], "W": [2.84, 2.84]}, "guest's distance from the site, Å": 0.0, "largest move of a host atom, Å": 0.13, "strain energy of the fixed cell, eV": 0.02, "atoms around the guest (x y z from it, Å)": "C 0.00 1.78 -1.50; C 0.00 1.78 1.50; C -1.54 -0.89 1.50; C -1.54 -0.89 -1.50; C 1.54 -0.89 1.50; C 1.54 -0.89 -1.50; W 0.00 0.00 -2.84; W 0.00 0.00 2.84; W 1.46 2.54 0.00; W 2.93 0.00 0.00; W 1.47 -2.54 0.00; W -1.47 -2.54 0.00; W -1.47 2.54 0.00; W -2.94 0.00 0.00"}}, "on the C site": {"solution energy, eV": {"against pure C": {"r²SCAN": 9.97, "PBEsol": 9.67, "RPBE": 9.65, "optB86b-vdW": 9.63}, "W-rich": {"r²SCAN": 9.51, "PBEsol": 9.18, "RPBE": 9.24, "optB86b-vdW": 9.14}, "C-rich": {"r²SCAN": 9.97, "PBEsol": 9.67, "RPBE": 9.65, "optB86b-vdW": 9.63}}, "agreement": "r²SCAN, PBEsol, RPBE and optB86b-vdW put its value against pure C from 9.63 to 9.97 eV, a spread of 3% of r²SCAN's value.", "in r²SCAN": {"guest's nearest atoms' distances, Å": {"W": [2.42, 2.42, 2.42, 2.42, 2.42, 2.42], "C": [2.86, 2.86, 2.94, 2.94, 2.94, 2.94, 2.95, 2.95]}, "guest's Bader charge, e": -0.05, "guest's Bader volume, Å³": 13.9, "guest's moment, μB": 0.0, "relaxation volume, Å³": 18.6, "those distances in the perfect crystal, Å": {"W": [2.2, 2.2, 2.2, 2.2, 2.2, 2.2], "C": [2.84, 2.84]}, "guest's distance from the site, Å": 0.0, "largest move of a host atom, Å": 0.22, "strain energy of the fixed cell, eV": 0.33, "atoms around the guest (x y z from it, Å)": "W 1.61 0.93 -1.54; W 1.61 0.93 1.54; W 0.00 -1.86 1.54; W 0.00 -1.86 -1.54; W -1.61 0.93 1.54; W -1.61 0.93 -1.54; C 0.00 0.00 2.86; C 0.00 0.00 -2.86; C 2.94 0.02 0.00; C 1.45 -2.56 0.00; C 1.49 2.54 0.00; C -1.46 -2.56 0.00; C -1.49 2.54 0.00; C -2.95 0.02 0.00"}}, "added, as an interstitial": {"solution energy, eV": {"r²SCAN": 14.06, "PBEsol": 13.68, "RPBE": 13.49, "optB86b-vdW": 13.57}, "agreement": "r²SCAN, PBEsol, RPBE and optB86b-vdW put it from 13.49 to 14.06 eV, a spread of 4% of r²SCAN's value.", "in r²SCAN": {"form": "The guest is on a site of C, 0.09 Å from its centre. Empty or shared site: C (2.8 Å from the guest). An atom of C (2.8 Å from the guest) lies off the sites, 1.3 Å from an atom of C. An atom of C (2.8 Å from the guest) lies off the sites, 1.3 Å from an atom of C.", "guest's nearest atoms' distances, Å": {"W": [2.44, 2.44, 2.44, 2.44, 2.44, 2.46], "C": [2.81, 2.81, 2.93, 2.93, 2.94, 2.98, 2.98, 2.99, 2.99]}, "guest's Bader charge, e": -0.02, "guest's Bader volume, Å³": 14.1, "guest's moment, μB": 0.0, "relaxation volume, Å³": 26.6, "atoms around the guest (x y z from it, Å)": "W 1.60 0.88 -1.61; W -1.61 0.88 -1.61; W -1.75 0.92 1.42; W 1.75 0.93 1.42; W -0.01 -1.97 1.44; W 0.00 -1.87 -1.60; C 0.65 -0.23 2.73; C -0.65 -0.23 2.73; C 1.50 2.51 -0.09; C -1.50 2.51 -0.09; C 0.00 -0.04 -2.93; C 2.98 -0.03 -0.09; C -2.98 -0.03 -0.09; C 1.46 -2.60 -0.08; C -1.47 -2.60 -0.08", "strain energy of the fixed cell, eV": 0.67}}}, "compared": {"W-rich": {"lowest of these sites": {"r²SCAN": "W site", "PBEsol": "W site", "RPBE": "W site", "optB86b-vdW": "W site"}, "each route's highest saddle over the guest on its lowest site, eV": {"as an interstitial": {"r²SCAN": 10.67, "PBEsol": 10.44, "RPBE": 10.33, "optB86b-vdW": 10.33}, "by W vacancies": {"r²SCAN": 9.77, "PBEsol": 10.1, "RPBE": 9.24, "optB86b-vdW": 9.79}, "by C vacancies": {"r²SCAN": 9.39, "PBEsol": 8.75, "RPBE": 8.68, "optB86b-vdW": 8.69}}, "lowest of these routes": {"r²SCAN": "by C vacancies", "PBEsol": "by C vacancies", "RPBE": "by C vacancies", "optB86b-vdW": "by C vacancies"}}, "C-rich": {"lowest of these sites": {"r²SCAN": "W site", "PBEsol": "W site", "RPBE": "W site", "optB86b-vdW": "W site"}, "each route's highest saddle over the guest on its lowest site, eV": {"as an interstitial": {"r²SCAN": 11.14, "PBEsol": 10.94, "RPBE": 10.73, "optB86b-vdW": 10.82}, "by W vacancies": {"r²SCAN": 9.31, "PBEsol": 9.61, "RPBE": 8.83, "optB86b-vdW": 9.3}, "by C vacancies": {"r²SCAN": 10.77, "PBEsol": 10.22, "RPBE": 9.9, "optB86b-vdW": 10.17}}, "lowest of these routes": {"r²SCAN": "by W vacancies", "PBEsol": "by W vacancies", "RPBE": "by W vacancies", "optB86b-vdW": "by W vacancies"}}}, "notes_on_the_results": {"doubts": ["The route by C vacancies has doubts, which its own record lists."]}, "run_times": ["r²SCAN relaxation of the perfect supercell, in our DFT code (128 atoms): 47 s on 16 vCPUs (AMD EPYC).", "r²SCAN single points at the full cutoff, on the fine mesh with a search for lower electronic states, and on the coarse mesh, in our DFT code, 5 runs (128 to 129 atoms): 577 to 1,025 s each on 16 vCPUs (AMD EPYC, Intel Xeon).", "single points in PBEsol, RPBE, optB86b-vdW, in our DFT code, 4 runs (128 to 129 atoms): 96 to 291 s each on 8 vCPUs (AMD EPYC, AMD EPYC 9755, Intel Xeon).", "relaxations of a reference crystal or molecule in each functional, in our DFT code, 8 runs (1 to 8 atoms): 4 to 49 s each on 8 vCPUs (AMD EPYC).", "a search for single sites' forms with the learned potential PET-OMat-S 1.0, which only proposes structures, 2 runs (128 atoms): 71 to 76 s each on 4 vCPUs (AMD EPYC).", "r²SCAN relaxations of one site, in our DFT code, 2 runs (128 atoms): 51 to 55 s each on 8 vCPUs (AMD EPYC).", "a search for forms and paths with the learned potential PET-OMat-S 1.0, which only proposes structures (129 atoms): 6,018 s on 8 vCPUs (AMD EPYC).", "a stretch of the search for the lowest path, which is many r²SCAN relaxations and elastic bands, in our DFT code, 6 runs (129 atoms): 65 to 4,068 s each on 16 vCPUs (AMD EPYC, Intel Xeon)."]}